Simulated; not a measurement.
{"formula": "BaYCuCoO5", "space_group": "P4mm", "property": "lattice thermal conductivity", "of": {"temperature_K": 600}, "method": {"name": "the phonons' Boltzmann equation with three-phonon, four-phonon and isotope scattering but none by spins, and wave-like tunnelling between branches, on forces from r²SCAN+U", "program": "The DFT code, phono3py 4.13 and FourPhonon 1.3, with our own scripts for the force constants", "known_error": "In our test of r²SCAN near 300 K on 7 crystals with such strongly damped phonons, it was typically a factor of 1.4 from the measured value, and mostly too low. None of those was a metal or a magnet, or held hydrogen."}, "notes": ["The crystal is taken as perfectly ordered, and any mixing of its elements on one kind of site, as in a solid solution, would usually lower the conductivity, and greatly if their masses differ widely.", "The conductivity is a mean over directions, for the perfect lattice as it is at 0 K, whether or not that survives to this temperature.", "The force constants were fitted to the forces in 66 randomly displaced supercells, with Born charges found by perturbation theory with PBEsol+U, on the crystal as relaxed in that, with a U of 3.32 eV on Co and 7 eV on Cu.", "The forces are those of the antiferromagnetic state that was calculated, at 0 K. Heat that the spins carry is left out, and so is their scattering of phonons. That scattering would lower the lattice's part, above all where the spins are disordered. In our test at 300 K, MnF₂, MnO and MnTe, and NiO and Fe₂O₃ with a U, came out at 0.7 to 1.4 times their measured conductivities, but Cr₂O₃ at 3.4 times.", "The strongest bonds set the cubic forces' share, which says little of a loosely held atom.", "The carriers' medians are weighted by the heat that each mode carries, and that of the free path needn't be the product of the other two. These medians follow whichever modes still carry the heat, so more scattering can raise them.", "The carriers' speed along a direction is only its part that way, and the figures that name no direction are of the mean.", "Branches are counted from the lowest at each wavevector.", "The phonons' mesh has 1,183 wavevectors, and a listed mode's share of the heat is that of all its equivalent wavevectors together. The modes nearest Γ also stand for the longer waves that the mesh misses, so their shares, and those of the lowest frequencies, depend on the mesh.", "Tunnelling between branches is in the conductivity, and is left out of the shares of the heat and of the medians.", "The heat capacity and the diffusivity too are the vibrations' alone.", "Wavevectors q are in the reciprocal axes of the conventional cell.", "The remaining notes are on the crystal's structure and ground state.", "r²SCAN binds monovalent Cu in oxides too weakly against divalent Cu and the metal, by about 0.1 eV for each Cu atom in our test against measurement. So it makes Cu₂O unstable against CuO and Cu, though the real one is stable.", "r²SCAN+U can choose the wrong magnetic order, or give one to a crystal that really has none."], "caution": "Some of these results are doubtful; see the notes after them.", "values": {"conductivity_W_per_m_K": 2.6, "conductivity_by_axis_W_per_m_K": {"a": 3.2, "b": 3.2, "c": 1.4}, "isotopically_pure_conductivity_W_per_m_K": 2.6, "conductivity_in_100_nm_grains_W_per_m_K": 2.2, "conductivity_by_axis_within_one_100_nm_grain_W_per_m_K": {"a": 2.8, "b": 2.8, "c": 1.1}, "frequency_below_which_heat_is_carried_in_100_nm_grains_cm-1": {"50%": 93, "90%": 414}, "percent_of_heat_by_the_lowest_three_branches_in_100_nm_grains": 50, "lattice_thermal_diffusivity_mm2_per_s": 0.83, "isochoric_heat_capacity_MJ_per_m3_K": 3.11, "heat_carriers": {"median_free_path_nm": 6.0, "median_speed_km_per_s": 2.8, "median_lifetime_ps": 2.5, "percent_of_heat_capacity_that_carries_half_the_heat": 1.2}, "heat_carriers_along_the_best_direction": {"median_speed_km_per_s": 2.5, "median_lifetime_ps": 1.8, "percent_of_heat_capacity_that_carries_half_the_heat": 1.1}, "heat_carriers_along_the_worst_direction": {"median_speed_km_per_s": 2.0, "median_lifetime_ps": 6.7, "percent_of_heat_capacity_that_carries_half_the_heat": 0.12}, "frequency_below_which_heat_is_carried_cm-1": {"50%": 69, "90%": 371}, "percent_of_heat_by_frequency_cm-1": {"0 to 50": 37, "50 to 100": 23, "100 to 150": 11, "150 to 200": 7, "200 to 250": 6, "250 to 300": 3, "300 to 350": 2, "350 to 400": 2, "400 to 450": 3, "450 to 500": 3, "over 500": 3}, "percent_of_heat_by_branch": {"1": 13, "2": 24, "3": 21, "4": 5, "5": 5, "6": 3, "7 to 27": 28}, "modes_that_carry_the_most_heat": [{"branch": 2, "at": "q = (1/13, 0, 0)", "equivalent_wavevectors": 4, "frequency_cm-1": 29, "speed_km_per_s": 4.3, "lifetime_ps": 31, "percent_of_heat": 6.3}, {"branch": 3, "at": "q = (1/13, 0, 0)", "equivalent_wavevectors": 4, "frequency_cm-1": 42, "speed_km_per_s": 6.1, "lifetime_ps": 11, "percent_of_heat": 4.7}, {"branch": 3, "at": "q = (1/13, 0, 1/7)", "equivalent_wavevectors": 8, "frequency_cm-1": 50, "speed_km_per_s": 5.5, "lifetime_ps": 7.1, "percent_of_heat": 3.9}, {"branch": 2, "at": "q = (1/13, 0, 1/7)", "equivalent_wavevectors": 8, "frequency_cm-1": 34, "speed_km_per_s": 3.9, "lifetime_ps": 13, "percent_of_heat": 3.6}, {"branch": 3, "at": "q = (0, 0, 1/7)", "equivalent_wavevectors": 2, "frequency_cm-1": 30, "speed_km_per_s": 4.7, "lifetime_ps": 32, "percent_of_heat": 3.6}, {"branch": 1, "at": "q = (1/13, 0, 1/7)", "equivalent_wavevectors": 8, "frequency_cm-1": 26, "speed_km_per_s": 2.7, "lifetime_ps": 19, "percent_of_heat": 2.5}, {"branch": 3, "at": "q = (1/13, 1/13, 0)", "equivalent_wavevectors": 4, "frequency_cm-1": 66, "speed_km_per_s": 5.9, "lifetime_ps": 5.5, "percent_of_heat": 1.8}, {"branch": 3, "at": "q = (1/13, 1/13, 1/7)", "equivalent_wavevectors": 8, "frequency_cm-1": 69, "speed_km_per_s": 5.3, "lifetime_ps": 3.6, "percent_of_heat": 1.7}], "heat_capacity_weighted_anharmonic_linewidth_percent_of_frequency": 6.4, "cubic_forces_at_classical_thermal_displacements_percent_of_harmonic": 28, "four_phonon_percent_of_heat_carrying_phonons_scattering": 12, "tunnelling_percent_of_conductivity": 18}, "structure": {"cell": {"a": 3.866, "c": 7.622}, "sites": [["Ba", "1a", 0, 0, 0], ["Y", "1a", 0, 0, 0.4782], ["Cu", "1b", 0.5, 0.5, 0.2634], ["Co", "1b", 0.5, 0.5, 0.7228], ["O", "1b", 0.5, 0.5, 0.9567], ["O", "2c", 0.5, 0, 0.2835], ["O", "2c", 0.5, 0, 0.6543]], "relaxed_in": "r²SCAN+U (U = 2.3 eV on Co)", "starting_structure": "a calculated one from the Alexandria database"}, "ground_state": {"method": "r²SCAN+U", "program": "dft", "energy_above_hull_meV_per_atom": 1, "magnetic_order": "antiferromagnetic"}, "notes_on_the_results": {"notes": ["The conductivity would be 11% higher without four-phonon scattering, and unchanged in the relaxation-time approximation.", "Our own correction for the longest sound waves, which phono3py's mesh samples poorly, gives 11% of the conductivity.", "The grains' walls are taken to scatter every phonon. The conductivity in grains includes 0.48 W/(m K) of tunnelling, which was calculated again with the walls' scattering added to the modes' widths. The values by axis within one grain include tunnelling.", "Tunnelling isn't calculated again for the mean values without four-phonon scattering and with one isotope of each element, but is held at 0.48 W/(m K).", "By the fitted force constants, the lowest optical mode at Γ is 93 cm⁻¹, moving the atoms mostly perpendicular to c, with 60% of its kinetic energy on Ba and 26% on Y; and the lowest mode of the waves that double the cell, at Z, is 56 cm⁻¹, moving the atoms mostly perpendicular to c, with 76% of its kinetic energy on Ba and 10% on O. A mode can be low because its atoms are heavy, so these shares needn't show which atom is held most loosely.", "At 600 K its phonons are strongly damped. Heat then also shifts their frequencies, which is left out, and can change the value by a third or more.", "A separate calculation of its harmonic spectrum, by frozen waves, found no imaginary mode at its own wavevectors.", "The remaining notes are on the crystal's structure and ground state.", "One compound that might be among its lowest competing phases, Cu₅Co₁₉O₃₂ (structure by analogy, space group R3m, with 56 atoms in its primitive cell), went uncalculated, so the energy above the hull may be too low.", "The crystal has moments on Cu, which has no U, and in our tests on such compounds the gap in r²SCAN+U was typically a third of HSE06's."]}, "run_times": {"this_property": ["Drawing of randomly displaced supercells: 2 s on 4 vCPUs (AMD EPYC).", "r²SCAN+U single point, 70 runs (spin-polarised): from 20 s (54 atoms, 6 k-points) to 1.9 min (90 atoms, 12 k-points) on 16 vCPUs (AMD EPYC), summing to 70 min.", "PBEsol+U single point, 6 runs (18 atoms, spin-polarised): from 11 s (32 k-points, light settings) to 41 s (256 k-points) on 4 vCPUs (AMD EPYC), summing to 2.2 min.", "PBEsol+U search for the lowest filling of the orbitals, 2 runs (18 atoms, 16 k-points, spin-polarised, light settings): 15 to 47 s each on 4 vCPUs (AMD EPYC).", "PBEsol+U relaxation (18 atoms, 100 k-points, spin-polarised, 8 steps): 23 s on 16 vCPUs (AMD EPYC).", "PBEsol+U single point with band energies, 2 runs (18 atoms, 200 k-points, spin-polarised): 18 s (bands at 24 k-points) and 27 s (bands at 62 k-points) on 16 vCPUs (AMD EPYC).", "PBEsol+U DFPT permittivity and Born charges with their ground state (18 atoms, 100 k-points, further k-points of its own for the field's response, spin-polarised): 61 s on 16 vCPUs (AMD EPYC).", "phono3py and FourPhonon, phonon Boltzmann transport with three-phonon scattering and randomly sampled four-phonon processes, after a fit of force constants to given forces (9 atoms, 1,183 three-phonon q-points): 15 min on 16 vCPUs (AMD EPYC).", "Together these used 23 vCPU-hours."]}}